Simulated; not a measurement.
{"material": "amorphous Si₅₄Ca₃₅La₁₁ oxide", "nominal_atomic_percent": {"Ca": 13.49, "La": 4.24, "O": 61.46, "Si": 20.81}, "how_its_cells_were_made": "The learned potential PET-MAD-S 1.6 cooled 6 melts of about 99 atoms (starting temperature 3200 to 4000 K) at 71 to 88 K/ps, with its pressure corrected to DFT's, to 45% of their starting temperature, and then to 300 K in a few ps. VASP, in r²SCAN+rVV10 without spin, then relaxed each glass's atoms and volume at 0 K. Springs kept the hot anions from pairing. So fast a quench leaves more disorder than a real glass has, and the composition may really crystallise or unmix.", "cell": "Number 3 of 6. One cell's values scatter about the glass's.", "atoms_in_the_cell": {"Ca": 14, "La": 4, "O": 62, "Si": 21}, "structure": {"method": "A learned potential's quench, last relaxed in r²SCAN+rVV10 by our DFT code.", "cubic_cell_side_angstrom": 11.072, "positions_angstrom": {"Ca": [[6.51, 6.99, 9.77], [3.41, 4.86, 9.68], [5.01, 1.84, 9.58], [10.62, 0.41, 6.88], [2.14, 9.13, 4.58], [0.19, 9.98, 1.62], [8.5, 1.18, 10.9], [8.77, 6.01, 7.72], [8.23, 1.07, 4.29], [10.04, 6.52, 3.66], [2.94, 8.35, 10.88], [0.01, 3.06, 9.4], [10.4, 3.65, 5.21], [1.99, 3.17, 1.29]], "La": [[7.63, 9.19, 1.94], [10.52, 5.86, 10.96], [5.93, 2.65, 1.97], [3.28, 4.88, 4.92]], "O": [[1.69, 0.49, 1.03], [3.34, 6.6, 1.38], [8.9, 7.72, 9.5], [6.9, 2.77, 10.4], [9.42, 10.49, 2.84], [4.38, 10.14, 4.8], [10.88, 5.15, 8.29], [6.18, 5.33, 5.51], [6.36, 10.07, 6.55], [2.52, 6.88, 3.89], [1.07, 1.79, 7.97], [9.35, 10.39, 5.46], [5.55, 10.5, 9.07], [3.35, 0.43, 7.74], [10.5, 9.73, 8.83], [3.91, 1.8, 0.67], [2.51, 0.57, 4.07], [9.97, 4.05, 2.98], [8.23, 5.23, 9.91], [1.43, 10.24, 6.42], [7.51, 5.89, 3.41], [8.62, 6.91, 1.33], [4.25, 4.28, 0.65], [1.33, 4.44, 10.65], [7.68, 3.7, 7.99], [8.95, 2.11, 6.26], [0.31, 1.67, 4.99], [6.73, 10.3, 3.88], [3.47, 8.75, 7.06], [7.28, 3.32, 4.14], [4.4, 6.47, 6.64], [9.3, 1.71, 8.8], [0.07, 8.85, 3.92], [8.66, 8.27, 3.88], [7.86, 4.32, 1.4], [2.32, 6.21, 7.91], [5.69, 4.86, 9.33], [4.04, 10.74, 2.27], [6.02, 6.21, 1.23], [6.88, 1.24, 7.8], [9.18, 9.93, 0.03], [0.85, 5.44, 5.85], [0.28, 7.61, 7.53], [2.02, 8.67, 1.92], [4.99, 1.62, 3.82], [0.72, 7.76, 10.24], [4.16, 7.29, 9.27], [6.85, 7.14, 7.45], [3.44, 2.94, 8.46], [6.39, 0.26, 0.4], [3.89, 10.43, 10.87], [8.82, 5.24, 5.49], [8.33, 1.92, 2.05], [0.66, 6.36, 1.98], [1.96, 9.44, 8.89], [10.02, 3.1, 0.45], [4.65, 4.88, 3.09], [8.03, 10.12, 8.69], [2.07, 3.22, 3.64], [2.71, 2.43, 5.98], [5.96, 8.75, 0.06], [5.87, 7.98, 5.06]], "Si": [[0.78, 6.03, 7.34], [9.67, 9.51, 4.17], [3.28, 0.36, 0.98], [8.25, 2.2, 7.69], [5.96, 6.79, 6.19], [3.59, 7.28, 7.79], [7.1, 4.13, 9.52], [7.52, 5.84, 1.81], [2.04, 7.11, 2.35], [0.56, 8.56, 8.85], [5.92, 9.6, 5.06], [2.6, 1.93, 7.56], [5.54, 10.21, 10.7], [4.55, 5.51, 1.61], [1.82, 1.95, 4.63], [9.16, 3.31, 1.81], [6.73, 10.7, 7.96], [4.1, 0.32, 3.76], [2.57, 10.08, 7.5], [7.48, 4.81, 4.65], [9.1, 9.3, 9.6]]}}, "density": {"method": "The volume that VASP's r²SCAN+rVV10 gave after the learned potential's quench.", "known_error": "It was 4% from the measured density (root mean square) in 45 oxide glasses and dense films.", "g_per_cm3": 3.3}, "thermal_conductivity": {"method": "Calculated by the harmonic theory of Allen and Feldman, in r²SCAN+rVV10 without spin, by our plane-wave PAW DFT code. That relaxed the cell's atoms again at its volume, to 0.003 eV/Å, and found its force constants by perturbation theory, at 500 eV and Γ. They were interpolated to 4×4×4 wavevectors, with the long-ranged forces of the Born charges. A mode's diffusivity sums its couplings to the others by the heat flux, and we gave that sum's delta function a Gaussian's standard deviation of 1.2 meV, which is four spacings of the lower half of the modes. The modes have Bose–Einstein statistics, and the structure is frozen at every temperature. Anharmonicity, the long free paths of sound waves, any electrons' heat and a film's interfaces are left out.", "known_error": "It usually reads low, and it failed its check on films. For about 55 bulk oxide glasses at room temperature, it gave a median 0.8 of the measured value, and 0.65 to 1.1 for eight in ten. About a quarter of those were measured as diffusivities, which we multiplied by our own heat capacities. For 19 oxide and nitride films the median was 0.8 too, but that range was 0.5 to 1.6, and it predicted the changes between one laboratory's films no better than assuming none. In–Zn and In–Ga–Zn oxides read 0.45 to 0.75, and no oxide of Hf or Zr could be checked. Other temperatures are nearly unchecked, and the cold values can be much lower still, as Si₃N₄'s was at 100 K.", "at_300_k_w_per_m_k": 0.787, "along_x_y_and_z_at_300_k_w_per_m_k": [0.808, 0.775, 0.78], "by_temperature_w_per_m_k": {"100 K": 0.432, "150 K": 0.581, "200 K": 0.676, "250 K": 0.741, "300 K": 0.787, "400 K": 0.85, "500 K": 0.887, "600 K": 0.912}}, "dielectric_response": {"method": "Perturbation theory in r²SCAN+rVV10 by our DFT code, on a shifted 2×2×2 mesh, with the ions' part from the harmonic modes at Γ. One soft mode can dominate that part in a cell.", "known_error": "These weren't themselves checked against measurements. In 356 oxide cells both constants were a median 2% above those of a method in VASP, whose static constant erred by about 25% against measured oxides. That one was 1.6 to 1.8 times too high for five of nine films with much La or Zr, and only 0.4 to 0.6 of the four highest measured constants, those of Nb₂O₅, SrTa₂O₆, LaLuO₃ and a bismuth borate.", "electronic_dielectric_constant": 2.84, "static_dielectric_constant": 10.2, "mean_born_charges_e": {"Ca": 2.39, "La": 3.89, "O": -1.84, "Si": 3.1}}, "run_times": ["r²SCAN+rVV10 relaxation, perturbation theory with a field and Allen–Feldman sums in our DFT code (101 atoms): 492 s on 16 vCPUs (AMD EPYC)."]}